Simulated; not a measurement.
{"material": "amorphous La₆₈Sc₃₂ oxide", "family": "amorphous high-κ oxides", "design": {"base": "La", "second": "Sc", "second_percent": 32, "third": null, "third_percent": 0, "fourth": null, "fourth_percent": 0, "nitrogen": 0}, "nominal_atomic_percent": {"La": 27.2, "O": 60.0, "Sc": 12.8}, "method": "One cell of this glass, which learned potentials quenched from the melt and DFT then relaxed. One cell's values scatter about the glass's. Springs kept the hot anions from pairing. So fast a quench leaves more disorder than a real glass has, and the composition may really crystallise or unmix. VASP then calculated the cells in r²SCAN+rVV10 at one k-point, without spin. A cell counts as relaxed if no force is over 0.15 eV/Å. A learned potential proposes how the ions follow a strain or a field, and directions in which it slides are pinned. That can leave one cell's modulus a fifth too high. The moduli are Voigt's averages, an upper bound. Neighbours are counted within 1.32 times the cation's usual distance to its three nearest anions, and their means are over the cations. The mean bond length averages each kind of bond's median. The formation energy is from the elements' crystals and molecules, whose runs had their own cutoff and k-meshes, with no correction. The electrons' responses are plain r²SCAN's. The spectrum is of independent electrons on a finer mesh, with the empty bands raised by HSE06's shift. Tauc's line is fitted where α is 30,000 to 200,000 per cm, and no gap is given where it ends well below the cells' lowest transitions. The index is at 633 nm, from ε∞ in a finite field, with that spectrum's dispersion.", "check_against_measurements": {"summary": "Against measurements on dense films and bulk glasses of oxides and oxynitrides, this method's mean error, and its root-mean-square error in a change, were: density 1% low and 5% (45 cases); Young's modulus 18% low and 21% (29 cases); index 1% high and 3% (34 cases); dielectric constant κ 3% low and 37% (76 cases); Tauc gap 13% low and 23% (31 cases, and 1 with no value). Over amorphous materials of all sorts, they were 1% high and 2% for 50 bond lengths, and 1% high and 13% for 53 coordination numbers. No formation energy or thermal conductivity was compared.", "properties": {"density": {"bar": "met", "least_change_taken_as_resolved": "12%"}, "Young's modulus": {"bar": "missed, with an error in a change of 21% (23% among films), against a bar of 11% and 64% for predicting no change", "least_change_taken_as_resolved": "26%"}, "refractive index": {"bar": "missed, with an error in a change of 4.1% among films, against a bar of 3.5% and 19% for predicting no change", "least_change_taken_as_resolved": "7%"}, "dielectric constant κ": {"bar": "missed, with an error in a change of 37% (45% among films), against a bar of 15% and 90% for predicting no change", "least_change_taken_as_resolved": "57%"}, "Tauc gap": {"bar": "missed, with an error in a change of 23%, against a bar of 9% and 39% for predicting no change", "least_change_taken_as_resolved": "26%"}, "mean bond length": {"bar": "missed, with an error in a change of 2.7% among films, against a bar of 2% and 22% for predicting no change", "least_change_taken_as_resolved": "4%"}, "mean coordination number": {"bar": "missed, with an error in a change of 13% (15% among films), against a bar of 10% and 69% for predicting no change", "least_change_taken_as_resolved": "17%"}}}, "known_limit": "In the comparison with measurements, five of nine films with much La or Zr had a calculated κ of 1.6 to 1.8 times the measured one, though two of LaLuO₃ had a third too little. So a rise in κ that comes from adding either may not be real.", "atoms_in_the_cell": {"La": 28, "O": 60, "Sc": 12}, "density_g_per_cm3": 5.644, "youngs_modulus_gpa": 93.872, "mean_coordination": 6.175, "mean_bond_length_angstrom": 2.377, "formation_energy_ev_per_atom": -3.712, "static_dielectric_constant": 24.375, "refractive_index": 2.075, "tauc_gap_ev": 5.104, "bulk_modulus_gpa": 94.995, "shear_modulus_gpa": 35.15, "electronic_dielectric_constant": 4.17, "hse06_gap_between_levels_at_gamma_ev": 4.857, "failures": [], "structure_from_the_learned_potential": {"cubic_cell_side_angstrom": 11.642, "positions_angstrom": {"La": [[0.605, 11.056, 7.648], [10.14, 5.646, 3.844], [5.545, 2.424, 8.286], [7.665, 3.171, 2.737], [2.434, 5.099, 2.728], [8.303, 0.851, 5.438], [4.08, 8.319, 0.571], [5.915, 6.1, 2.605], [6.649, 11.464, 11.591], [3.447, 8.351, 4.843], [5.997, 8.731, 9.149], [0.623, 8.204, 2.112], [10.138, 3.461, 7.368], [6.565, 9.58, 3.045], [0.239, 8.892, 10.261], [8.934, 11.083, 8.697], [9.194, 6.991, 8.537], [6.956, 5.978, 6.085], [10.742, 5.182, 0.202], [10.936, 1.756, 10.389], [2.491, 5.643, 10.488], [9.741, 9.043, 5.694], [4.692, 2.976, 0.397], [1.551, 2.352, 5.32], [0.751, 6.601, 6.512], [3.063, 11.379, 10.75], [8.695, 8.229, 0.366], [10.231, 11.209, 2.021]], "O": [[7.52, 8.424, 7.21], [10.254, 7.086, 10.566], [0.648, 4.155, 9.985], [5.385, 4.314, 6.401], [2.091, 11.637, 5.903], [11.253, 1.615, 1.058], [4.771, 10.397, 4.605], [8.408, 4.998, 7.552], [10.514, 11.141, 6.079], [6.816, 2.019, 0.896], [4.514, 9.092, 7.138], [10.989, 11.173, 9.721], [6.729, 2.339, 4.722], [1.198, 8.918, 6.014], [1.395, 4.219, 7.062], [4.643, 5.714, 0.321], [4.055, 7.465, 9.74], [5.086, 3.869, 2.788], [3.548, 4.031, 8.886], [4.917, 1.277, 10.293], [7.428, 4.792, 0.718], [9.936, 3.971, 2.227], [3.087, 4.137, 4.881], [10.107, 6.889, 1.892], [1.688, 1.633, 10.55], [3.172, 1.0, 1.312], [3.152, 6.679, 6.667], [8.125, 10.346, 1.518], [3.858, 1.323, 4.246], [10.676, 3.285, 5.057], [6.294, 3.777, 10.095], [7.72, 5.353, 4.012], [5.96, 7.818, 4.678], [10.069, 6.697, 6.066], [0.314, 0.691, 3.69], [4.968, 9.993, 10.725], [9.115, 1.34, 3.251], [2.064, 9.346, 0.232], [10.783, 9.401, 0.653], [4.928, 10.498, 1.748], [0.323, 1.817, 7.949], [7.814, 9.846, 10.213], [3.756, 2.052, 6.886], [7.347, 7.038, 10.037], [1.157, 3.154, 2.932], [10.929, 9.561, 3.632], [2.562, 3.819, 0.67], [8.801, 1.662, 7.558], [1.323, 7.178, 8.841], [2.167, 9.958, 8.997], [6.057, 11.572, 6.906], [0.819, 6.435, 3.968], [6.487, 7.893, 1.31], [7.826, 10.234, 4.938], [2.225, 9.943, 3.327], [3.734, 7.201, 2.782], [9.574, 3.729, 10.36], [1.225, 6.356, 0.725], [10.338, 9.048, 8.097], [8.442, 1.081, 10.455]], "Sc": [[4.121, 0.238, 5.978], [4.849, 3.066, 4.655], [1.749, 3.003, 8.826], [1.586, 2.166, 1.136], [10.888, 2.422, 3.143], [6.339, 5.601, 10.936], [2.959, 8.238, 8.228], [3.602, 11.408, 2.909], [0.78, 10.623, 4.578], [6.207, 9.649, 6.117], [3.433, 4.693, 6.862], [7.884, 2.978, 11.011]]}}, "structure_relaxed_by_dft": {"cubic_cell_side_angstrom": 11.661, "positions_angstrom": {"La": [[0.568, 11.109, 7.638], [10.178, 5.625, 3.85], [5.832, 2.373, 8.137], [7.645, 3.144, 2.719], [2.471, 5.073, 2.738], [8.208, 0.805, 5.447], [4.121, 8.344, 0.548], [5.946, 6.05, 2.537], [6.674, 11.48, 11.607], [3.511, 8.289, 4.829], [6.028, 8.757, 9.146], [0.621, 8.193, 2.118], [10.008, 3.395, 7.384], [6.592, 9.544, 3.03], [0.228, 8.935, 10.267], [8.911, 11.172, 8.713], [9.218, 7.003, 8.568], [7.005, 5.996, 6.056], [10.747, 5.185, 0.212], [10.965, 1.718, 10.491], [2.499, 5.694, 10.54], [9.808, 9.083, 5.759], [4.674, 2.963, 0.223], [1.541, 2.391, 5.335], [0.736, 6.618, 6.532], [3.097, 11.407, 10.701], [8.724, 8.252, 0.36], [10.228, 11.2, 2.109]], "O": [[7.544, 8.422, 7.201], [10.287, 7.097, 10.6], [0.647, 4.211, 10.089], [5.413, 4.392, 6.438], [2.126, 0.034, 5.951], [11.316, 1.532, 1.141], [4.801, 10.395, 4.587], [8.431, 5.019, 7.577], [10.103, 11.258, 6.517], [6.786, 2.041, 0.849], [4.543, 9.071, 7.135], [11.005, 11.199, 9.714], [6.706, 2.372, 4.734], [1.055, 9.042, 6.015], [1.395, 4.228, 7.091], [4.665, 5.692, 0.27], [4.09, 7.492, 9.74], [5.062, 3.885, 2.801], [3.456, 4.095, 8.958], [4.985, 1.238, 10.207], [7.445, 4.791, 0.646], [9.946, 3.939, 2.218], [3.089, 4.173, 4.921], [10.117, 6.91, 1.922], [1.713, 1.664, 10.588], [3.19, 0.963, 1.27], [3.112, 6.714, 6.674], [8.147, 10.354, 1.526], [3.873, 1.302, 4.2], [10.683, 3.31, 5.076], [6.343, 3.776, 10.017], [7.757, 5.357, 3.976], [5.943, 7.805, 4.701], [10.059, 6.716, 6.037], [0.242, 0.696, 3.896], [4.985, 10.02, 10.723], [9.09, 1.344, 3.278], [2.106, 9.311, 0.192], [10.825, 9.432, 0.693], [5.017, 10.525, 1.72], [0.209, 1.862, 8.039], [7.841, 9.852, 10.223], [3.946, 2.107, 6.756], [7.356, 7.056, 10.037], [1.165, 3.117, 2.962], [10.998, 9.624, 3.706], [2.581, 3.81, 0.691], [8.338, 1.831, 7.599], [1.346, 7.208, 8.864], [2.146, 10.011, 8.967], [6.097, 11.557, 6.87], [0.86, 6.476, 4.015], [6.522, 7.887, 1.294], [7.853, 10.183, 4.906], [2.301, 9.948, 3.292], [3.785, 7.191, 2.763], [9.616, 3.709, 10.351], [1.213, 6.32, 0.794], [10.429, 8.968, 8.141], [8.496, 1.097, 10.492]], "Sc": [[4.155, 0.248, 5.948], [4.826, 3.062, 4.69], [1.682, 3.075, 8.898], [1.621, 2.152, 1.147], [10.886, 2.406, 3.18], [6.347, 5.594, 10.875], [2.97, 8.263, 8.254], [3.683, 11.418, 2.868], [0.94, 10.604, 4.553], [6.226, 9.617, 6.098], [3.451, 4.707, 6.926], [7.906, 3.007, 11.0]]}}, "run_times": ["melt and quench on the learned potential PET-MAD-S 1.6 (with VASP's single points, to correct its pressure), 6 runs (100 atoms): 9,078 to 9,155 s each on 4 vCPUs (AMD EPYC).", "r²SCAN+rVV10 relaxation in VASP, 6 runs (100 atoms): 583 to 3,527 s each on 16 vCPUs (AMD EPYC, Intel Xeon).", "r²SCAN response to a field in VASP, 4 runs (100 atoms): 3,567 to 6,084 s each on 16 vCPUs (AMD EPYC, Intel Xeon).", "r²SCAN+rVV10 force constants in VASP, 4 runs (100 atoms): 1,132 to 1,529 s each on 16 vCPUs (AMD EPYC, Intel Xeon).", "r²SCAN+rVV10 elastic constants in VASP, 6 runs (100 atoms): 1,807 to 3,205 s each on 16 vCPUs (AMD EPYC, Intel Xeon).", "HSE06 levels in VASP, 4 runs (100 atoms): 551 to 687 s each on 16 vCPUs (AMD EPYC).", "r²SCAN optical spectrum in VASP, 4 runs (100 atoms): 979 to 3,236 s each on 16 vCPUs (AMD EPYC, Intel Xeon)."]}